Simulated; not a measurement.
{"formula": "BaCuIn2Sn", "space_group": "I4mm", "property": "Mössbauer parameters", "of": {"nucleus": "119Sn"}, "method": {"name": "r²SCAN", "program": "dft", "known_error": "In our tests its isomer shifts missed 27 measured ones by 0.12 mm/s on average, and its splittings were typically a quarter off, and too large for tin(II)."}, "notes": ["The parameters are for atoms at rest. Velocities are for the γ ray of 23.87 keV. The splitting has the sign of eQVzz, for the excited level's tabulated quadrupole moment Q of −132 mb (Stone, IAEA, INDC(NDS)-0833, 2021).", "The isomer shift is against CaSnO₃ or SnO₂, from the density at the nucleus by a straight line that is fitted to the measured shifts of 27 sites. How well it ranks similar crystals hasn't been tested.", "Spin–orbit coupling is left out, which can move the gradients at and beside In and Sn. In our tests it moved some heavy elements' by next to nothing, and Bi's in Bi₂Se₃ by over half."], "structure": {"cell": {"a": 4.736, "c": 11.811}, "sites": [["Ba", "2a", 0, 0, 0], ["Cu", "2a", 0, 0, 0.3738], ["In", "4b", 0, 0.5, 0.2627], ["Sn", "2a", 0, 0, 0.5976]], "relaxed_in": "r²SCAN", "starting_structure": "a guess, made by putting other elements into another crystal's structure, and relaxing or resizing it with learned potentials"}, "values": {"sites": {"Sn": {"isomer_shift_mm_per_s": 2.09, "quadrupole_splitting_mm_per_s": 0.27, "Vzz_1e21_V_per_m2": -3.23, "asymmetry": 0, "Vzz_axis": "along c (towards a neighbouring Cu)"}}}, "ground_state": {"method": "r²SCAN", "program": "dft", "energy_above_hull_meV_per_atom": 9, "magnetic_order": "none"}, "notes_on_the_results": {"notes": ["By Löwdin's projections, Sn's valence shell holds 1.36 s and 2.83 p electrons, of which the p orbital along the axis of Vzz holds 1.00 electrons, and the two across it 0.92 each on average. These counts move charge from anions to cations, so they compare only between sites with like neighbours, and to about 0.03 electron. In our tests an imbalance of under 0.2 electron followed the gradient poorly. In a few test crystals an s electron was worth about +3.6 mm/s of shift, and a p electron −0.4."]}, "run_times": {"this_property": ["r²SCAN single point with electric field gradients, 2 runs (5 atoms): 27 s (1,600 k-points) and 53 s (3,087 k-points) on 4 vCPUs (AMD EPYC).", "r²SCAN single point (5 atoms, 864 k-points): 32 s on 4 vCPUs (AMD EPYC).", "Together these used 7.5 vCPU-minutes."]}}